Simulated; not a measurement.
{"formula": "HfZrPd4Al2", "space_group": "P-6m2", "property": "electric field gradients and quadrupole couplings", "method": {"name": "r²SCAN", "program": "our DFT code", "known_error": "In our tests on 74 crystals, 83 quadrupole couplings of various elements lay typically 10% from the measured ones, and within 25% four times in five, though small ones can be far off."}, "notes": ["The gradients are for atoms at rest. Vzz is the tensor's principal value of largest size. A coupling is the size of eQVzz/h, for the isotope's tabulated quadrupole moment Q (Stone, IAEA, INDC(NDS)-0833, 2021). A site's number counts its element's sites in the structure's order.", "Spin–orbit coupling is left out, which can move the gradients at and beside Hf. In our tests it moved some heavy elements' by next to nothing, and Bi's in Bi₂Se₃ by over half."], "caution": "Some of these results are doubtful; see the notes after them.", "structure": {"cell": {"a": 4.275, "c": 8.565}, "sites": [["Hf", "1a", 0, 0, 0], ["Zr", "1d", "1/3", "2/3", 0.5], ["Pd", "2g", 0, 0, 0.3344], ["Pd", "2h", "1/3", "2/3", 0.163], ["Al", "2i", "2/3", "1/3", 0.2486]], "relaxed_in": "r²SCAN", "starting_structure": "a calculated one from the Open Quantum Materials Database"}, "values": {"sites": {"Hf": {"Vzz_1e21_V_per_m2": -18.6, "asymmetry": 0.0, "isotope": "177Hf", "quadrupole_coupling_size_MHz": 1512, "highest_NQR_line_MHz": 324}, "Zr": {"Vzz_1e21_V_per_m2": -7.58, "asymmetry": 0.0, "isotope": "91Zr", "quadrupole_coupling_size_MHz": 32.3, "highest_NQR_line_MHz": 9.68}, "Pd1": {"Vzz_1e21_V_per_m2": -4.2, "asymmetry": 0.0, "isotope": "105Pd", "quadrupole_coupling_size_MHz": 67.0, "highest_NQR_line_MHz": 20.1}, "Pd2": {"Vzz_1e21_V_per_m2": -4.85, "asymmetry": 0.0, "isotope": "105Pd", "quadrupole_coupling_size_MHz": 77.4, "highest_NQR_line_MHz": 23.2}, "Al": {"Vzz_1e21_V_per_m2": 3.95, "asymmetry": 0.0, "Vzz_axis": "along c", "isotope": "27Al", "quadrupole_coupling_size_MHz": 14.0, "highest_NQR_line_MHz": 4.2}}}, "ground_state": {"method": "r²SCAN", "program": "our DFT code", "energy_above_hull_meV_per_atom": 0, "magnetic_order": "none"}, "notes_on_the_results": {"notes": ["By Löwdin's projections, Al's p orbital along the axis of Vzz holds 0.70 electrons, and the two across it 0.89 each on average. These counts move charge from anions to cations, so they compare only between sites with like neighbours, and to about 0.03 electron. In our tests an imbalance of under 0.2 electron followed the gradient poorly.", "The gradient at Pd1 and Pd2 is what is left of large parts that cancel. In our repeats of gradients over 0.3 × 10²¹ V/m² that passed our other checks, our DFT code's and VASP's sizes differed by over a quarter at 3 of 36 sites of Pd and 12 of 55 of Pt.", "At Hf, Zr, Pd1 and Pd2, a coarser mesh of k-points may change the gradient by up to a quarter, or by 0.04 × 10²¹ V/m² where it is small."]}, "run_times": {"this_property": ["Our DFT code, r²SCAN single point with electric field gradients (8 atoms, 3,610 k-points): 22 s on 16 vCPUs (AMD EPYC).", "Our DFT code, r²SCAN single point with electric field gradients (8 atoms, 1,800 k-points): 36 s on 4 vCPUs (AMD EPYC).", "Our DFT code, r²SCAN single point (8 atoms, 864 k-points): 37 s on 4 vCPUs (AMD EPYC).", "Together these used 11 vCPU-minutes."]}}